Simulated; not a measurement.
{"material": "amorphous Ga₀.₉Zn₀.₁O₁.₄₅ on Si", "family": "amorphous insulators on silicon, germanium and other cubic channels", "design": {"channel": "Si", "host": "Ga", "guest": "Zn", "share": 0.1, "nitrogen": 0}, "what": "one periodic stack of amorphous Ga₀.₉Zn₀.₁O₁.₄₅ and Si(001), with two interfaces", "formula": "Ga50Zn6O97Si88", "method": "A stack is periodic, with two abrupt interfaces on Si(001), and has no native oxide, interlayer, hydrogen or fixed charge. The insulator has just enough extra anions to take the electrons of the faces' cut bonds. The insulator was melted and quenched between the faces by the learned potential PET-MAD, with every mass set to 25 u, under restraints that keep the channel whole, its back bonds free of anions, the anions apart and the film unpolarised. Then r²SCAN relaxed it for up to about eight steps at one k-point, with the channel's inner planes held, and lined up the two sides by the potentials at their atoms. The insulator's edges are medians over 6 cells of the glass alone, which PET-MAD quenched and r²SCAN relaxed. They are from PBE0 with 1/ε∞ of exact exchange, in one snapshot of PET-MAD's zero-point and 300 K vibrations. The channel's edges are HSE06's at r²SCAN's lattice, with the valence edge raised as spin–orbit coupling raises r²SCAN's. The code is our DFT code, but for the channel's lattice and spin–orbit shift and the glass's ε∞, which are VASP's.", "check_against_measurements": {"summary": "This method failed its check, against internal photoemission from one group on 12 channels and photoemission from seven groups on silicon. Between channels, a change in the insulator's conduction edge over the channel's valence edge was 0.68 eV off (root mean square), where 0.5 was allowed and predicting no change gives 0.70. A change of insulator was 0.69 eV off for electrons, against 0.64, and 0.87 for holes, against 0.92. Without silica, both were about twice as far off as predicting no change. Against internal photoemission, the conduction edges of insulators other than silica lay 0.5 eV too low on silicon, on average, and 0.5 eV too high on germanium. Barriers for holes were 0.7 eV too high on average, and Al₂O₃'s and HfO₂'s on silicon 0.9 to 2.3 eV too high. Nine of the alloy channels weren't compared, SiGe among them. The channel's gap, which the barrier for electrons subtracts, is unchecked, as are the density, the permittivity and the bonds.", "properties": {}}, "caveats": ["The potential feels no long-range field, and it sets where the ions near the interface end up, and so the interface's dipole. Melting eight pairs again in r²SCAN moved their mean barriers by up to 0.7 eV, and the standard errors leave that out.", "A stack has a gap if r²SCAN gives it over 0.3 eV at its one k-point. The others are averaged in, and the mean is unsound if they are the majority.", "By our own rule, a cell is partly crystallised if its cations' strongest Bragg peak is over half a perfect crystal's. Glassy ones have 0.15 to 0.4 of it, and some lie between.", "The hybrid's gaps of these glasses can miss those of real films by about 2 eV either way. Silica's is 9.9 eV against a measured 8.9 (Afanas'ev and Stesmans, 2000)."], "this_stack": {"electron_barrier_ev": null, "hole_barrier_ev": null, "r2scan_gap_at_one_k_point_ev": 0.149}, "mean_of_all_stacks": {"electron_barrier_ev": null, "hole_barrier_ev": null, "percent_with_a_gap": 20.0}, "partly_crystallised": false, "strongest_bragg_peak_of_the_cations": 0.209, "mean_atom_of_the_channel_faces": {"bonds_to_insulator_anions": 2.0, "bonds_to_insulator_cations": 0.0, "bonds_along_the_face": 0.0, "share_with_under_four_bonds": 0.0}, "largest_force_left_ev_angstrom": 0.116, "quench_ps": 15.0, "structure_from_learned_potential": {"lattice_angstrom": [[10.88, 0.0, 0.0], [0.0, 10.88, 0.0], [0.0, 0.0, 31.937]], "sites_fractional": [["Si", 0.0194, 0.0247, 0.4275], ["Si", 0.2395, 0.2202, 0.4248], ["Si", 0.0231, 0.5122, 0.422], ["Si", 0.2326, 0.7198, 0.4295], ["Si", 0.529, 0.0094, 0.4277], ["Si", 0.7415, 0.214, 0.4262], ["Si", 0.5338, 0.5241, 0.4284], ["Si", 0.7429, 0.7285, 0.4257], ["Si", 0.1346, 0.3689, 0.3828], ["Si", 0.3836, 0.1147, 0.3844], ["Si", 0.1275, 0.8718, 0.3881], ["Si", 0.3809, 0.6226, 0.3863], ["Si", 0.633, 0.3711, 0.3874], ["Si", 0.8805, 0.1193, 0.3809], ["Si", 0.6311, 0.8693, 0.3838], ["Si", 0.8784, 0.6205, 0.3819], ["Si", 0.0016, 0.2516, 0.3403], ["Si", 0.2497, 0.996, 0.3423], ["Si", 0.0014, 0.7532, 0.3418], ["Si", 0.2556, 0.4999, 0.3414], ["Si", 0.5012, 0.2513, 0.3427], ["Si", 0.7505, 0.9962, 0.3402], ["Si", 0.4996, 0.75, 0.3417], ["Si", 0.7499, 0.4964, 0.3411], ["Si", 0.125, 0.125, 0.2981], ["Si", 0.375, 0.375, 0.2981], ["Si", 0.125, 0.625, 0.2981], ["Si", 0.375, 0.875, 0.2981], ["Si", 0.625, 0.125, 0.2981], ["Si", 0.875, 0.375, 0.2981], ["Si", 0.625, 0.625, 0.2981], ["Si", 0.875, 0.875, 0.2981], ["Si", 0.0, 0.0, 0.2555], ["Si", 0.25, 0.25, 0.2555], ["Si", 0.0, 0.5, 0.2555], ["Si", 0.25, 0.75, 0.2555], ["Si", 0.5, 0.0, 0.2555], ["Si", 0.75, 0.25, 0.2555], ["Si", 0.5, 0.5, 0.2555], ["Si", 0.75, 0.75, 0.2555], ["Si", 0.125, 0.375, 0.2129], ["Si", 0.375, 0.125, 0.2129], ["Si", 0.125, 0.875, 0.2129], ["Si", 0.375, 0.625, 0.2129], ["Si", 0.625, 0.375, 0.2129], ["Si", 0.875, 0.125, 0.2129], ["Si", 0.625, 0.875, 0.2129], ["Si", 0.875, 0.625, 0.2129], ["Si", 0.0, 0.25, 0.1703], ["Si", 0.25, 0.0, 0.1703], ["Si", 0.0, 0.75, 0.1703], ["Si", 0.25, 0.5, 0.1703], ["Si", 0.5, 0.25, 0.1703], ["Si", 0.75, 0.0, 0.1703], ["Si", 0.5, 0.75, 0.1703], ["Si", 0.75, 0.5, 0.1703], ["Si", 0.125, 0.125, 0.1277], ["Si", 0.375, 0.375, 0.1277], ["Si", 0.125, 0.625, 0.1277], ["Si", 0.375, 0.875, 0.1277], ["Si", 0.625, 0.125, 0.1277], ["Si", 0.875, 0.375, 0.1277], ["Si", 0.625, 0.625, 0.1277], ["Si", 0.875, 0.875, 0.1277], ["Si", 0.9976, 0.9991, 0.0834], ["Si", 0.248, 0.2566, 0.0829], ["Si", 0.9944, 0.5032, 0.0828], ["Si", 0.2518, 0.7502, 0.0844], ["Si", 0.4951, 0.0048, 0.0829], ["Si", 0.7529, 0.249, 0.0838], ["Si", 0.4992, 0.4971, 0.0846], ["Si", 0.7514, 0.7521, 0.0823], ["Si", 0.1157, 0.3777, 0.0391], ["Si", 0.3784, 0.1406, 0.0382], ["Si", 0.1308, 0.8788, 0.0413], ["Si", 0.369, 0.6161, 0.0416], ["Si", 0.6298, 0.3777, 0.0417], ["Si", 0.8708, 0.1208, 0.0386], ["Si", 0.6199, 0.877, 0.0402], ["Si", 0.8788, 0.6311, 0.0359], ["Si", 0.013, 0.2291, 0.9951], ["Si", 0.2312, 0.0311, 0.9991], ["Si", 0.0334, 0.7393, 0.994], ["Si", 0.225, 0.5158, 0.9951], ["Si", 0.5318, 0.2438, 0.9931], ["Si", 0.7221, 0.0176, 0.9944], ["Si", 0.5146, 0.7228, 0.0016], ["Si", 0.7271, 0.5204, 0.9959], ["Ga", 0.0008, 0.4014, 0.6225], ["Ga", 0.0927, 0.1659, 0.6383], ["O", 0.3651, 0.4497, 0.5966], ["O", 0.248, 0.2576, 0.7786], ["O", 0.4207, 0.8047, 0.8775], ["O", 0.9167, 0.535, 0.6447], ["O", 0.618, 0.23, 0.7091], ["Ga", 0.0239, 0.8814, 0.9023], ["O", 0.1542, 0.325, 0.6208], ["O", 0.1249, 0.6164, 0.4329], ["O", 0.8269, 0.3666, 0.6952], ["O", 0.1852, 0.5896, 0.6559], ["Ga", 0.2862, 0.7146, 0.6305], ["O", 0.458, 0.7602, 0.9553], ["O", 0.8115, 0.2332, 0.4716], ["Ga", 0.5228, 0.3067, 0.6712], ["Ga", 0.5405, 0.7135, 0.9068], ["O", 0.8928, 0.9617, 0.6379], ["O", 0.9656, 0.3322, 0.8579], ["Ga", 0.2429, 0.4654, 0.6932], ["Ga", 0.5405, 0.0255, 0.6283], ["Ga", 0.618, 0.7215, 0.6874], ["O", 0.6661, 0.3364, 0.8663], ["O", 0.4463, 0.6752, 0.6436], ["O", 0.2777, 0.5632, 0.7386], ["Ga", 0.7086, 0.5686, 0.7705], ["Ga", 0.8876, 0.3635, 0.5005], ["O", 0.6561, 0.8995, 0.5972], ["O", 0.8826, 0.9375, 0.7655], ["O", 0.5063, 0.7501, 0.7297], ["O", 0.2537, 0.9376, 0.5341], ["Ga", 0.2831, 0.9983, 0.6764], ["Ga", 0.6208, 0.4825, 0.5263], ["Ga", 0.7559, 0.5051, 0.6671], ["O", 0.3885, 0.3711, 0.8564], ["Zn", 0.4352, 0.9586, 0.5244], ["O", 0.9339, 0.2447, 0.6325], ["O", 0.8588, 0.0978, 0.7096], ["Ga", 0.8023, 0.7253, 0.8524], ["O", 0.8211, 0.7104, 0.5532], ["Ga", 0.1011, 0.3016, 0.8136], ["O", 0.1301, 0.101, 0.6933], ["Zn", 0.6265, 0.2325, 0.5774], ["O", 0.3597, 0.3533, 0.6758], ["O", 0.003, 0.2434, 0.5209], ["Ga", 0.9449, 0.4197, 0.7355], ["O", 0.3629, 0.6185, 0.8239], ["Ga", 0.2638, 0.0357, 0.5823], ["O", 0.8286, 0.4526, 0.7783], ["O", 0.4828, 0.9512, 0.4703], ["O", 0.4608, 0.9813, 0.6781], ["O", 0.8874, 0.867, 0.8675], ["O", 0.0201, 0.8268, 0.6878], ["O", 0.0508, 0.0531, 0.8961], ["Ga", 0.7913, 0.0126, 0.5941], ["Ga", 0.4562, 0.9107, 0.7378], ["O", 0.0923, 0.0378, 0.5985], ["O", 0.0797, 0.4721, 0.8019], ["O", 0.1323, 0.0197, 0.8052], ["Ga", 0.1336, 0.5997, 0.7663], ["Ga", 0.0193, 0.5068, 0.8577], ["O", 0.2801, 0.1231, 0.6353], ["O", 0.6216, 0.6264, 0.9852], ["O", 0.8058, 0.7883, 0.4658], ["Ga", 0.0241, 0.6593, 0.6712], ["O", 0.2792, 0.4478, 0.9552], ["O", 0.7359, 0.7265, 0.7966], ["O", 0.8859, 0.9582, 0.5463], ["O", 0.7644, 0.148, 0.5547], ["O", 0.9927, 0.8052, 0.9511], ["O", 0.2835, 0.9232, 0.7284], ["O", 0.5784, 0.6057, 0.5645], ["Zn", 0.3161, 0.8487, 0.9255], ["O", 0.69, 0.5828, 0.7138], ["O", 0.6117, 0.4315, 0.6426], ["Ga", 0.2213, 0.8984, 0.7823], ["Ga", 0.6093, 0.1591, 0.7606], ["Ga", 0.1695, 0.2661, 0.5214], ["O", 0.0008, 0.2362, 0.7688], ["Ga", 0.8941, 0.8256, 0.5116], ["O", 0.7667, 0.9588, 0.9508], ["O", 0.6118, 0.0072, 0.859], ["O", 0.6235, 0.127, 0.9834], ["O", 0.2858, 0.9847, 0.9559], ["Ga", 0.2373, 0.6989, 0.8506], ["O", 0.28, 0.7485, 0.4759], ["O", 0.7519, 0.177, 0.7937], ["O", 0.1042, 0.3679, 0.7091], ["O", 0.9627, 0.269, 0.9492], ["O", 0.1271, 0.1273, 0.4377], ["O", 0.1221, 0.1287, 0.9874], ["O", 0.2581, 0.6778, 0.5715], ["Ga", 0.1481, 0.2166, 0.7342], ["Ga", 0.8805, 0.927, 0.6965], ["O", 0.6833, 0.7806, 0.8891], ["O", 0.4942, 0.2206, 0.6206], ["O", 0.7354, 0.8379, 0.7058], ["Zn", 0.8036, 0.3968, 0.835], ["O", 0.1578, 0.7411, 0.7975], ["O", 0.0459, 0.4952, 0.5729], ["O", 0.8662, 0.5718, 0.8578], ["Ga", 0.1792, 0.0636, 0.8586], ["O", 0.6937, 0.6606, 0.6392], ["Ga", 0.6209, 0.4067, 0.9181], ["O", 0.3501, 0.0711, 0.8569], ["Zn", 0.2723, 0.4187, 0.8986], ["O", 0.5464, 0.5486, 0.892], ["Ga", 0.3948, 0.3628, 0.5062], ["O", 0.292, 0.2579, 0.4724], ["O", 0.6395, 0.6254, 0.4406], ["O", 0.5175, 0.1976, 0.807], ["O", 0.9722, 0.4545, 0.4644], ["O", 0.5586, 0.5176, 0.7898], ["O", 0.6301, 0.1186, 0.4368], ["O", 0.3931, 0.8867, 0.7953], ["O", 0.1343, 0.6317, 0.9815], ["O", 0.953, 0.9974, 0.4723], ["O", 0.5336, 0.3372, 0.5376], ["O", 0.803, 0.1206, 0.8807], ["Ga", 0.0499, 0.8949, 0.6298], ["Ga", 0.3284, 0.2825, 0.6146], ["Ga", 0.9728, 0.65, 0.5693], ["Ga", 0.9456, 0.1949, 0.899], ["O", 0.1788, 0.8352, 0.8814], ["Ga", 0.7277, 0.869, 0.7636], ["Ga", 0.2215, 0.5108, 0.5718], ["O", 0.497, 0.4789, 0.477], ["O", 0.2414, 0.4273, 0.5215], ["O", 0.1895, 0.2407, 0.8579], ["Ga", 0.5041, 0.5425, 0.614], ["Ga", 0.6872, 0.735, 0.5875], ["Zn", 0.4243, 0.6324, 0.766], ["Ga", 0.7985, 0.2079, 0.6719], ["Ga", 0.7476, 0.9535, 0.8942], ["O", 0.4386, 0.0016, 0.5815], ["O", 0.1621, 0.5634, 0.8788], ["Ga", 0.4791, 0.503, 0.8403], ["O", 0.5143, 0.3115, 0.948], ["O", 0.7809, 0.4495, 0.5309], ["O", 0.006, 0.5866, 0.7265], ["Ga", 0.6636, 0.1712, 0.8472], ["O", 0.2326, 0.8742, 0.6375], ["O", 0.0309, 0.7335, 0.6141], ["O", 0.6969, 0.1171, 0.6337], ["Ga", 0.458, 0.9434, 0.8453], ["Ga", 0.3569, 0.2268, 0.827], ["O", 0.04, 0.7369, 0.5223], ["Ga", 0.2051, 0.7803, 0.5261], ["O", 0.2815, 0.2014, 0.5577], ["Ga", 0.8865, 0.1052, 0.5148], ["Ga", 0.8872, 0.1058, 0.768], ["O", 0.7502, 0.4577, 0.9503], ["O", 0.5997, 0.9856, 0.7593]]}, "structure_after_r2scan": {"lattice_angstrom": [[10.88, 0.0, 0.0], [0.0, 10.88, 0.0], [0.0, 0.0, 31.937]], "sites_fractional": [["Si", 0.0131, 0.026, 0.4287], ["Si", 0.2303, 0.2204, 0.4247], ["Si", 0.0227, 0.5154, 0.424], ["Si", 0.23, 0.7231, 0.4305], ["Si", 0.5245, 0.0117, 0.4286], ["Si", 0.734, 0.216, 0.4262], ["Si", 0.5314, 0.5311, 0.4269], ["Si", 0.7408, 0.7319, 0.4258], ["Si", 0.1302, 0.3716, 0.3837], ["Si", 0.3796, 0.117, 0.3856], ["Si", 0.1242, 0.8738, 0.3894], ["Si", 0.3775, 0.6281, 0.3862], ["Si", 0.6295, 0.3741, 0.3877], ["Si", 0.8764, 0.1221, 0.382], ["Si", 0.6282, 0.8724, 0.3847], ["Si", 0.8783, 0.6225, 0.3832], ["Si", 0.0005, 0.2512, 0.3405], ["Si", 0.2481, 0.9964, 0.3427], ["Si", 0.0013, 0.7533, 0.342], ["Si", 0.2546, 0.5, 0.3416], ["Si", 0.4997, 0.251, 0.3428], ["Si", 0.7498, 0.9965, 0.3404], ["Si", 0.5004, 0.7518, 0.3414], ["Si", 0.7508, 0.4981, 0.3415], ["Si", 0.125, 0.125, 0.2981], ["Si", 0.375, 0.375, 0.2981], ["Si", 0.125, 0.625, 0.2981], ["Si", 0.375, 0.875, 0.2981], ["Si", 0.625, 0.125, 0.2981], ["Si", 0.875, 0.375, 0.2981], ["Si", 0.625, 0.625, 0.2981], ["Si", 0.875, 0.875, 0.2981], ["Si", 0.0, 0.0, 0.2555], ["Si", 0.25, 0.25, 0.2555], ["Si", 0.0, 0.5, 0.2555], ["Si", 0.25, 0.75, 0.2555], ["Si", 0.5, 0.0, 0.2555], ["Si", 0.75, 0.25, 0.2555], ["Si", 0.5, 0.5, 0.2555], ["Si", 0.75, 0.75, 0.2555], ["Si", 0.125, 0.375, 0.2129], ["Si", 0.375, 0.125, 0.2129], ["Si", 0.125, 0.875, 0.2129], ["Si", 0.375, 0.625, 0.2129], ["Si", 0.625, 0.375, 0.2129], ["Si", 0.875, 0.125, 0.2129], ["Si", 0.625, 0.875, 0.2129], ["Si", 0.875, 0.625, 0.2129], ["Si", 0.0, 0.25, 0.1703], ["Si", 0.25, 0.0, 0.1703], ["Si", 0.0, 0.75, 0.1703], ["Si", 0.25, 0.5, 0.1703], ["Si", 0.5, 0.25, 0.1703], ["Si", 0.75, 0.0, 0.1703], ["Si", 0.5, 0.75, 0.1703], ["Si", 0.75, 0.5, 0.1703], ["Si", 0.125, 0.125, 0.1277], ["Si", 0.375, 0.375, 0.1277], ["Si", 0.125, 0.625, 0.1277], ["Si", 0.375, 0.875, 0.1277], ["Si", 0.625, 0.125, 0.1277], ["Si", 0.875, 0.375, 0.1277], ["Si", 0.625, 0.625, 0.1277], ["Si", 0.875, 0.875, 0.1277], ["Si", 0.9977, 0.9991, 0.0841], ["Si", 0.248, 0.2557, 0.0833], ["Si", 0.9945, 0.5031, 0.0835], ["Si", 0.2511, 0.7504, 0.0851], ["Si", 0.4952, 0.0048, 0.0834], ["Si", 0.7523, 0.249, 0.0846], ["Si", 0.499, 0.4973, 0.0854], ["Si", 0.7511, 0.7515, 0.0828], ["Si", 0.1147, 0.3771, 0.0402], ["Si", 0.3776, 0.1387, 0.0387], ["Si", 0.13, 0.8785, 0.0423], ["Si", 0.3672, 0.6147, 0.043], ["Si", 0.6288, 0.3773, 0.043], ["Si", 0.8695, 0.1203, 0.04], ["Si", 0.6194, 0.8766, 0.041], ["Si", 0.8779, 0.63, 0.0368], ["Si", 0.0108, 0.2288, 0.9978], ["Si", 0.2287, 0.0303, 0.0006], ["Si", 0.0317, 0.7383, 0.9969], ["Si", 0.2233, 0.5155, 0.9972], ["Si", 0.5306, 0.2429, 0.9959], ["Si", 0.7221, 0.0181, 0.9966], ["Si", 0.513, 0.7214, 0.0044], ["Si", 0.7255, 0.5196, 0.998], ["Ga", 0.9849, 0.4057, 0.622], ["Ga", 0.0765, 0.1709, 0.641], ["O", 0.3432, 0.4607, 0.6], ["O", 0.2356, 0.258, 0.7813], ["O", 0.4205, 0.8101, 0.8805], ["O", 0.9042, 0.5362, 0.6477], ["O", 0.6004, 0.2313, 0.7095], ["Ga", 0.0191, 0.8814, 0.9057], ["O", 0.1375, 0.3314, 0.6275], ["O", 0.1256, 0.6171, 0.4372], ["O", 0.8072, 0.3701, 0.6972], ["O", 0.1727, 0.5987, 0.6601], ["Ga", 0.2734, 0.7183, 0.6324], ["O", 0.4541, 0.7572, 0.9578], ["O", 0.8022, 0.2376, 0.4727], ["Ga", 0.5069, 0.313, 0.6719], ["Ga", 0.5368, 0.715, 0.9091], ["O", 0.8765, 0.9658, 0.638], ["O", 0.9531, 0.3335, 0.8601], ["Ga", 0.2272, 0.469, 0.6953], ["Ga", 0.5318, 0.0152, 0.6295], ["Ga", 0.5999, 0.7249, 0.6884], ["O", 0.6576, 0.336, 0.8683], ["O", 0.4351, 0.6802, 0.6448], ["O", 0.2644, 0.5616, 0.742], ["Ga", 0.696, 0.5738, 0.7722], ["Ga", 0.8766, 0.3719, 0.4998], ["O", 0.6423, 0.899, 0.5999], ["O", 0.8672, 0.9406, 0.7668], ["O", 0.49, 0.7519, 0.7318], ["O", 0.2468, 0.9446, 0.5373], ["Ga", 0.2703, 0.0022, 0.6778], ["Ga", 0.6071, 0.4881, 0.525], ["Ga", 0.7409, 0.512, 0.6686], ["O", 0.3798, 0.372, 0.8588], ["Zn", 0.425, 0.9707, 0.5248], ["O", 0.9167, 0.2499, 0.6343], ["O", 0.8426, 0.1018, 0.7105], ["Ga", 0.7956, 0.7289, 0.854], ["O", 0.8117, 0.7216, 0.5543], ["Ga", 0.0889, 0.3031, 0.816], ["O", 0.1157, 0.1064, 0.6953], ["Zn", 0.5911, 0.2267, 0.5731], ["O", 0.3439, 0.3569, 0.6792], ["O", 0.9883, 0.2512, 0.5235], ["Ga", 0.9286, 0.4265, 0.7355], ["O", 0.3521, 0.622, 0.8279], ["Ga", 0.252, 0.0479, 0.5836], ["O", 0.8158, 0.4567, 0.7794], ["O", 0.4795, 0.9546, 0.4721], ["O", 0.4476, 0.9784, 0.6789], ["O", 0.8835, 0.8673, 0.87], ["O", 0.001, 0.8319, 0.6889], ["O", 0.043, 0.0535, 0.8996], ["Ga", 0.7741, 0.0191, 0.5944], ["Ga", 0.4426, 0.9129, 0.7399], ["O", 0.0806, 0.042, 0.6018], ["O", 0.0673, 0.4738, 0.8043], ["O", 0.1237, 0.0199, 0.8105], ["Ga", 0.1189, 0.6009, 0.7682], ["Ga", 0.0057, 0.5056, 0.8602], ["O", 0.2686, 0.1284, 0.6375], ["O", 0.6203, 0.6261, 0.9877], ["O", 0.7974, 0.7922, 0.4672], ["Ga", 0.0097, 0.6641, 0.6726], ["O", 0.2756, 0.4491, 0.9563], ["O", 0.7246, 0.7309, 0.7985], ["O", 0.871, 0.9699, 0.5474], ["O", 0.7394, 0.1523, 0.5556], ["O", 0.9875, 0.8035, 0.9539], ["O", 0.2716, 0.9372, 0.7316], ["O", 0.5682, 0.6072, 0.5661], ["Zn", 0.3146, 0.8468, 0.9286], ["O", 0.677, 0.5899, 0.7158], ["O", 0.5943, 0.4424, 0.6459], ["Ga", 0.2107, 0.9016, 0.7855], ["Ga", 0.5965, 0.163, 0.7614], ["Ga", 0.1553, 0.2741, 0.5199], ["O", 0.9903, 0.2323, 0.7722], ["Ga", 0.8904, 0.8438, 0.5097], ["O", 0.7677, 0.9633, 0.9522], ["O", 0.6044, 0.0099, 0.8606], ["O", 0.6232, 0.1273, 0.9858], ["O", 0.2755, 0.9869, 0.9555], ["Ga", 0.2205, 0.6956, 0.8531], ["O", 0.2778, 0.755, 0.4774], ["O", 0.7394, 0.1803, 0.7945], ["O", 0.0891, 0.3732, 0.714], ["O", 0.9603, 0.2696, 0.9516], ["O", 0.1192, 0.1296, 0.4414], ["O", 0.1194, 0.1285, 0.9901], ["O", 0.2467, 0.6868, 0.5729], ["Ga", 0.1345, 0.2197, 0.7367], ["Ga", 0.8608, 0.9313, 0.696], ["O", 0.6789, 0.7835, 0.8915], ["O", 0.4768, 0.2401, 0.6203], ["O", 0.7167, 0.8433, 0.707], ["Zn", 0.7914, 0.3982, 0.8359], ["O", 0.1465, 0.7422, 0.7993], ["O", 0.0346, 0.5042, 0.5746], ["O", 0.8539, 0.5733, 0.8586], ["Ga", 0.1727, 0.068, 0.8632], ["O", 0.6846, 0.6673, 0.641], ["Ga", 0.6151, 0.407, 0.9207], ["O", 0.3428, 0.0763, 0.8592], ["Zn", 0.2581, 0.4103, 0.9009], ["O", 0.5421, 0.5499, 0.8943], ["Ga", 0.381, 0.3763, 0.5019], ["O", 0.2799, 0.2621, 0.4735], ["O", 0.6383, 0.6281, 0.4417], ["O", 0.5068, 0.2017, 0.8082], ["O", 0.9734, 0.4618, 0.4679], ["O", 0.5477, 0.5239, 0.793], ["O", 0.6251, 0.1209, 0.4396], ["O", 0.3819, 0.8897, 0.798], ["O", 0.134, 0.6327, 0.9841], ["O", 0.9457, 0.9993, 0.4745], ["O", 0.512, 0.3476, 0.5369], ["O", 0.7965, 0.122, 0.8817], ["Ga", 0.0351, 0.8986, 0.631], ["Ga", 0.3099, 0.291, 0.616], ["Ga", 0.9621, 0.6606, 0.5687], ["Ga", 0.9369, 0.1952, 0.9021], ["O", 0.173, 0.8315, 0.8847], ["Ga", 0.7135, 0.8719, 0.7649], ["Ga", 0.2092, 0.5214, 0.5701], ["O", 0.4877, 0.4902, 0.4763], ["O", 0.2294, 0.4351, 0.5213], ["O", 0.1784, 0.2461, 0.8612], ["Ga", 0.4885, 0.5462, 0.6143], ["Ga", 0.6778, 0.7356, 0.5882], ["Zn", 0.41, 0.6331, 0.7691], ["Ga", 0.7789, 0.2116, 0.6729], ["Ga", 0.7426, 0.9556, 0.8961], ["O", 0.4321, 0.0213, 0.5818], ["O", 0.1479, 0.5607, 0.8815], ["Ga", 0.4684, 0.5061, 0.8436], ["O", 0.5105, 0.3101, 0.9506], ["O", 0.7664, 0.4543, 0.5304], ["O", 0.991, 0.5926, 0.7283], ["Ga", 0.6557, 0.1725, 0.8485], ["O", 0.2184, 0.876, 0.6409], ["O", 0.0166, 0.7369, 0.6158], ["O", 0.6781, 0.1156, 0.6361], ["Ga", 0.4497, 0.9468, 0.8478], ["Ga", 0.3477, 0.2301, 0.8285], ["O", 0.0326, 0.7526, 0.5245], ["Ga", 0.1991, 0.789, 0.526], ["O", 0.2555, 0.2121, 0.5609], ["Ga", 0.8684, 0.1157, 0.5151], ["Ga", 0.8739, 0.1078, 0.7687], ["O", 0.7463, 0.4584, 0.9517], ["O", 0.5856, 0.9892, 0.7611]]}, "definitions": "The barrier for holes is the channel's valence edge less the insulator's, and that for electrons is the insulator's conduction edge less the channel's. By our own rule, the glass's valence edge passes over one filled level for every 20 anions, which in oxides usually puts it 0.2 to 0.7 eV under the highest, and with nitrogen can put it further. Its conduction edge passes over up to as many empty levels that are spread over fewer than ten atoms.", "notes_on_the_results": {"why_null": "Most of this design's stacks have no gap, so charge can cross their interfaces and pin the line-up. The mean barriers are left null, as are those of each stack with no gap."}, "run_times": ["r²SCAN and HSE06 on the channel's crystal in our DFT code (8 atoms): 26 s on 16 vCPUs (Intel Xeon).", "melt, quench and vibrations of the glass with PET-MAD, 6 runs (125 atoms): 3,439 to 6,053 s each on 4 vCPUs (AMD EPYC).", "r²SCAN relaxation of the glass in our DFT code, 6 runs (125 atoms): 181 to 2,548 s each on 16 vCPUs (AMD EPYC, Intel Xeon).", "levels of the glass in our DFT code, once with HSE06 and twice with dielectric-dependent PBE0, 6 runs (125 atoms): 420 to 865 s each on 16 vCPUs (AMD EPYC, Intel Xeon).", "melt and quench of the insulator on the channel with PET-MAD, 10 runs (241 atoms): 1,138 to 1,603 s each on 16 vCPUs (AMD EPYC).", "r²SCAN relaxation of the stack in our DFT code, 10 runs (241 atoms): 120 to 418 s each on 16 vCPUs (AMD EPYC, Intel Xeon)."]}